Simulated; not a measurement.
{"formula": "Ba3Bi2(PO4)4", "space_group": "C2/c", "property": "electronic permittivity and Born charges", "method": {"name": "HSE06 perturbation theory, with the ions held, on the structure from r²SCAN", "program": "dft", "known_error": "In our tests of HSE06 on 19 crystals without moments, the electronic permittivity was typically 2% from the measured one, and at worst 35% too low."}, "notes": ["The indices and the reflectance, at normal incidence, hold well below the gap and above the vibrations, and the polarisability is by Clausius and Mossotti's relation. A single permittivity is a mean over directions, and the single index and the reflectance follow from the mean electronic permittivity. The principal indices are listed lowest first, and the birefringence is their spread.", "Tensors have x along a and y in the plane of a and b, and a Born tensor is that of the atom at its site's listed position, with a row for each direction of the field. An element's sites are numbered in the structure's order.", "The structure's stability wasn't tested in HSE06.", "The values leave out spin–orbit coupling.", "The remaining notes are on the crystal's structure and ground state.", "With spin–orbit coupling a gap in r²SCAN is usually too narrow, so it needn't be nearer the real one than the gap without."], "caution": "The crystal's structure or ground state is in some doubt; see the notes after the results.", "structure": {"cell": {"a": 20.474, "b": 8.804, "c": 8.739, "beta": 109.99}, "sites": [["Ba", "4e", 0, 0.0548, 0.25], ["Ba", "8f", 0.2166, 0.0622, 0.7744], ["Bi", "8f", 0.0812, 0.4418, 0.6843], ["P", "8f", 0.1112, 0.2127, 0.9876], ["P", "8f", 0.1447, 0.3061, 0.4508], ["O", "8f", 0.0651, 0.319, 0.4031], ["O", "8f", 0.0737, 0.0889, 0.0467], ["O", "8f", 0.0795, 0.3736, -0.0034], ["O", "8f", 0.0949, 0.1934, 0.7987], ["O", "8f", 0.1695, 0.4263, 0.3517], ["O", "8f", 0.1733, 0.358, 0.6347], ["O", "8f", 0.1708, 0.1485, 0.4386], ["O", "8f", 0.1896, 0.2079, 0.0731]], "relaxed_in": "r²SCAN", "starting_structure": "a measured one from the Crystallography Open Database"}, "values": {"electronic_permittivity": 3.14, "refractive_index": 1.77, "principal_refractive_indices": [1.715, 1.785, 1.811], "birefringence": 0.096, "reflectance_below_the_gap": 0.077, "electronic_polarisability_Å3_per_formula_unit": 36.7, "electronic_permittivity_tensor": [[2.99, 0, -0.12], [0, 3.19, 0], [-0.12, 0, 3.23]], "born_charges_e": [{"site": "Ba1", "mean": 2.83, "tensor": [[2.67, 0, 0], [0, 3.13, 0], [-0.03, 0, 2.67]]}, {"site": "Ba2", "mean": 2.82, "tensor": [[2.96, -0.02, 0.09], [-0.05, 2.93, -0.08], [0.08, 0.01, 2.57]]}, {"site": "Bi", "mean": 4.13, "tensor": [[3.36, 0.16, -0.67], [0.19, 4.11, -0.2], [-0.64, -0.39, 4.92]]}, {"site": "P1", "mean": 3.43, "tensor": [[3.23, -0.21, -0.07], [-0.27, 3.74, -0.85], [-0.02, 0.11, 3.32]]}, {"site": "P2", "mean": 3.31, "tensor": [[2.69, -0.53, -0.52], [-0.3, 3.68, -0.16], [-0.76, -0.45, 3.55]]}, {"site": "O1", "mean": -1.82, "tensor": [[-1.89, -0.01, 0.01], [0.21, -1.61, -0.18], [0.23, -0.21, -1.96]]}, {"site": "O2", "mean": -1.81, "tensor": [[-1.79, -0.49, 0.28], [-0.66, -1.96, 0.36], [0.31, 0.18, -1.67]]}, {"site": "O3", "mean": -2.14, "tensor": [[-1.53, 0.73, 0.32], [0.89, -2.8, -0.4], [0.42, -0.72, -2.09]]}, {"site": "O4", "mean": -2.06, "tensor": [[-1.36, -0.05, 0.36], [0.09, -2.31, 0.51], [0.26, 0.37, -2.5]]}, {"site": "O5", "mean": -1.86, "tensor": [[-1.61, 0, 0.07], [0.02, -1.85, 0.86], [0.14, 1.18, -2.13]]}, {"site": "O6", "mean": -1.91, "tensor": [[-1.96, 0.36, 0.42], [0.33, -1.52, -0.33], [0.34, -0.38, -2.27]]}, {"site": "O7", "mean": -1.77, "tensor": [[-1.37, 0.69, 0.15], [0.62, -2.45, -0.08], [0.17, -0.04, -1.48]]}, {"site": "O8", "mean": -1.73, "tensor": [[-2.07, -0.02, -0.44], [0.19, -1.53, 0.18], [-0.5, -0.03, -1.6]]}]}, "ground_state": {"method": "r²SCAN", "program": "dft", "energy_above_hull_meV_per_atom": 0, "magnetic_order": "none"}, "notes_on_the_results": {"notes": ["The remaining notes are on the crystal's structure and ground state.", "The ground state's band edges weren't searched for again with spin–orbit coupling, so its gap with that may be too wide.", "Without spin–orbit coupling, a wide gap in r²SCAN of an oxide of Bi is typically within about 10% of the measured edge of absorption."]}, "run_times": {"this_property": ["HSE06 single point (50 atoms, 6 k-points): 26 s on 16 vCPUs (Intel Xeon).", "HSE06 DFPT permittivity and Born charges with their ground state (50 atoms, 6 k-points, further k-points of its own for the field's response): 2.7 min on 32 vCPUs (Intel Xeon).", "Together these used 92 vCPU-minutes."]}}